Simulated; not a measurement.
{"formula": "Ba3P2O2S6", "space_group": "P-3m1", "property": "relaxed structure and formation energy", "method": {"name": "r²SCAN+rVV10", "program": "dft", "known_error": "On compounds with a large volume per atom in our tests, it missed measured formation enthalpies by 0.06 eV per atom and volumes by 1.7% on average. Its competing phases and elements may have used one too. Put on one zero, their energies agreed within 0.13 meV per atom in nine of ten, but about one magnetic run in fifty ended in another state."}, "notes": ["A learned potential took the relaxation's first steps, and DFT finished it. No distortion of lower symmetry was looked for, except any that an order of spins or orbitals brings, so the crystal may be unstable against one.", "The hull is built from a list of measured and predicted phases of these elements, in the same method. Most of those were relaxed by a learned potential and then loosely by DFT, which in a few left the potential's cell as it was.", "A label such as Ba1 counts that element's sites, in the structure's order.", "The formation energy is relative to bcc Ba, black P (measured enthalpies usually start from red P or else from white P, which lies higher), O₂ molecules and orthorhombic S₈.", "Our list of phases has no other structure of this formula, so none was compared.", "The gap in r²SCAN+rVV10 is typically 20 to 30% too narrow, by our tests."], "values": {"formation_energy_eV_per_atom": -1.9, "energy_above_hull_meV_per_atom": 42, "cohesive_energy_eV_per_atom": 4.82, "band_gap_eV": 2.36, "gap_is_direct": true, "least_direct_gap_eV": 2.36, "density_g_per_cm3": 3.69, "volume_Å3_per_atom": 24.16, "magnetic_order": "none", "dimensions_of_bonding": 3, "is_polar": false, "nearest_neighbours_Å": {"P–O": 1.52, "P–S": 2.05, "Ba–O": 2.62, "Ba–S": 3.12}, "neighbours": {"Ba1": "6 S at 3.12 Å", "Ba2": "1 O at 2.62 Å and 9 S (3 at 3.39 and 6 at 3.42 Å)", "P": "1 O at 1.52 Å and 3 S at 2.05 Å", "O": "1 P at 1.52 Å and 1 Ba at 2.62 Å", "S": "1 P at 2.05 Å and 4 Ba (1 at 3.12, 1 at 3.39 and 2 at 3.42 Å)"}, "shortest_distances_of_other_pairs_Å": {"Ba–P": 3.67}, "lowest_mixture_of_other_formulas": [{"formula": "Ba3P2S8", "space_group": "P2_1/c", "share_of_atoms": 0.75, "formation_energy_eV_per_atom": -1.516, "structure_is_from": "the Materials Project"}, {"formula": "Ba3(PO4)2", "space_group": "R-3m", "share_of_atoms": 0.25, "formation_energy_eV_per_atom": -3.218, "structure_is_from": "the Materials Project"}], "energy_above_that_mixture_meV_per_atom": 42}, "structure": {"cell": {"a": 6.813, "c": 7.811}, "sites": [["Ba", "1a", 0, 0, 0], ["Ba", "2d", "1/3", "2/3", 0.3386], ["P", "2d", "1/3", "2/3", 0.8087], ["O", "2d", "1/3", "2/3", 0.003], ["S", "6i", 0.1748, 0.8252, 0.7011]], "relaxed_in": "r²SCAN+rVV10", "before_relaxation": {"source": "a calculated one, made by putting other elements into a structure from the Materials Project or the Crystallography Open Database and relaxing it with the learned potential PET-OMat", "space_group": "P-3m1", "cell": {"a": 6.956, "c": 7.9}, "sites": [["Ba", "1a", 0, 0, 0], ["Ba", "2d", "1/3", "2/3", 0.3392], ["P", "2d", "1/3", "2/3", 0.8109], ["O", "2d", "1/3", "2/3", 0.0045], ["S", "6i", 0.1771, 0.8229, 0.7041]]}}, "notes_on_the_results": {"notes": ["Through its 6 S, Ba1 shares edges with 6 Ba, and corners with 6 Ba (Ba–S–Ba 172°) and 6 P. Through its 1 O and 9 S, Ba2 shares faces with 3 Ba and 1 P, edges with 3 Ba and 3 P, and corners with 9 Ba and 1 P. Through its 1 O and 3 S, P shares a face with 1 Ba, edges with 3 Ba, and corners with 4 Ba.", "No moments survive from a start with parallel spins.", "The band gap is direct, at Γ."]}, "run_times": {"relaxation_and_ground_state": ["The learned potential PET-MAD, first guess at the structure, which DFT may not use (13 atoms): 11 s on 4 vCPUs (AMD EPYC).", "r²SCAN+rVV10 single point, 2 runs (13 atoms): 19 s (36 k-points, spin-polarised) and 27 s (144 k-points) on 4 vCPUs (AMD EPYC).", "r²SCAN+rVV10 relaxation (13 atoms, 36 k-points, 7 steps): 15 s on 4 vCPUs (AMD EPYC).", "r²SCAN+rVV10 single point with band energies (13 atoms, 36 k-points, bands at 39 k-points): 8 s on 16 vCPUs (Intel Xeon).", "r²SCAN+rVV10 single point with band energies (13 atoms, 36 k-points, bands at 3 k-points): 13 s on 4 vCPUs (AMD EPYC).", "Together these used 7.8 vCPU-minutes."]}}